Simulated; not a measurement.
{"material": "amorphous Al₀.₇B₀.₃O₁.₂₉N₀.₁₄ on GaN", "family": "amorphous insulators on GaN and silicon carbide", "design": {"channel": "GaN", "host": "Al", "guest": "B", "share": 0.3, "nitrogen": 0.1}, "what": "one periodic stack of amorphous Al₀.₇B₀.₃O₁.₂₉N₀.₁₄ and GaN(0001), with two interfaces", "formula": "Al40Ga120B17H18N129O81", "method": "Quenched from the melt with the learned potential PET-MAD, and partly relaxed in r²SCAN with the channel's inner planes held. The barriers use this stack's line-up, HSE06 edges for the channel, and dielectric-dependent PBE0 edges for the vibrating glass. The channel is two mirrored halves, whose backs are capped with hydrogen and face each other across a gap.", "check_against_measurements": {"summary": "Barriers for holes were compared with 18 photoemission values from three groups, mostly of simple oxides on GaN. A change of insulator within one group's values was 0.63 eV off, against 1.03 eV for predicting no change, but among the metal oxides alone it was hardly better than predicting no change. Barriers for electrons failed the same check (1.6 eV off, no better than no change), and oxynitrides, the interface's own dipole and the other properties are unchecked.", "properties": {"barrier for holes": {"bar": "missed, with an error in a change of 0.63 eV, where 0.5 was allowed and predicting no change gives 1.03", "least_change_taken_as_resolved": "0.65 eV"}}, "failed": {"barrier for electrons": "an error in a change of 1.63 eV, against a bar of 0.50 and 1.60 for predicting no change"}}, "known_limit": "Against 12 measured cases on GaN and SiC, ten of this method's conduction edges were within about 0.8 eV, as often high as low. MgO's was about 3 eV too low, and that of an oxide of Al and Ti 1.5 eV too high. So a change in the barrier for electrons between insulators was no better than predicting none.", "caveats": ["By our own rule, a cell is partly crystallised if its cations' strongest Bragg peak is over half a perfect crystal's. Glassy ones have 0.15 to 0.4 of it, and some lie between.", "The hybrid's gaps of these glasses can miss those of real films by about 2 eV either way. Silica's is 9.9 eV against a measured 8.9 (Afanas'ev and Stesmans, 2000), and MgO's barriers on GaN are 2.3 eV for holes and 0.1 for electrons, against a measured 1.2 and 2.8 (Supardan and colleagues, 2019)."], "against_photoemission": "This very pair wasn't compared. In the check's Al₂O₃ on GaN, the insulator's conduction edge over the channel's valence edge is 0.13 eV above the median of 3 series of measurements (whose values span 0.8 eV), and the barrier for holes is within 0.1 eV of the median of 2 series of measurements (whose values span 0.8 eV). Nitrogen moves the valence edge, and this design may miss by another amount.", "quench_ps": 13.8, "partly_crystallised": false, "strongest_bragg_peak_of_the_cations": 0.128, "barriers_ev": {"electrons": 3.222, "holes": 0.945}, "r2scan_gap_at_one_k_point_ev": 1.247, "largest_force_left_ev_angstrom": 0.089, "structure_from_learned_potential": {"lattice_angstrom": [[9.567, 5.524, 0.0], [-9.567, 5.524, 0.0], [0.0, 0.0, 46.65]], "sites_fractional": [["Ga", 0.0019, 0.4992, 0.6022], ["Ga", 0.1637, 0.8282, 0.6015], ["Ga", 0.007, 0.9997, 0.5995], ["Ga", 0.1686, 0.3351, 0.6024], ["Ga", 0.3359, 0.6664, 0.5993], ["Ga", 0.3277, 0.1654, 0.602], ["Ga", 0.5043, 0.5057, 0.5976], ["Ga", 0.6699, 0.8361, 0.6008], ["Ga", 0.4915, 0.9947, 0.5988], ["Ga", 0.6699, 0.3368, 0.6036], ["Ga", 0.8321, 0.6663, 0.5988], ["Ga", 0.8313, 0.1637, 0.6019], ["N", 0.1666, 0.6644, 0.5872], ["N", 0.3258, 0.9993, 0.5866], ["N", 0.1663, 0.17, 0.587], ["N", 0.3341, 0.4994, 0.5865], ["N", 0.5034, 0.8337, 0.5868], ["N", 0.5012, 0.3318, 0.5893], ["N", 0.6712, 0.674, 0.585], ["N", 0.8389, 0.0025, 0.5882], ["N", 0.6638, 0.166, 0.5895], ["N", 0.834, 0.4981, 0.5878], ["N", 0.0006, 0.8309, 0.5865], ["N", 0.9971, 0.3298, 0.5886], ["Ga", 0.1661, 0.6664, 0.5456], ["Ga", 0.3312, 0.9998, 0.5454], ["Ga", 0.167, 0.1677, 0.5456], ["Ga", 0.3326, 0.4995, 0.5452], ["Ga", 0.5006, 0.8328, 0.5452], ["Ga", 0.5002, 0.3321, 0.5463], ["Ga", 0.6677, 0.6684, 0.5443], ["Ga", 0.8343, 0.0005, 0.5458], ["Ga", 0.6668, 0.1673, 0.5462], ["Ga", 0.8336, 0.4994, 0.5459], ["Ga", 0.0005, 0.833, 0.5451], ["Ga", 0.0, 0.3329, 0.5464], ["N", 0.0, 0.5, 0.5321], ["N", 0.1667, 0.8333, 0.5321], ["N", 0.0, 0.0, 0.5321], ["N", 0.1667, 0.3333, 0.5321], ["N", 0.3333, 0.6667, 0.5321], ["N", 0.3333, 0.1667, 0.5321], ["N", 0.5, 0.5, 0.5321], ["N", 0.6667, 0.8333, 0.5321], ["N", 0.5, 0.0, 0.5321], ["N", 0.6667, 0.3333, 0.5321], ["N", 0.8333, 0.6667, 0.5321], ["N", 0.8333, 0.1667, 0.5321], ["Ga", 0.0, 0.5, 0.4901], ["Ga", 0.1667, 0.8333, 0.4901], ["Ga", 0.0, 0.0, 0.4901], ["Ga", 0.1667, 0.3333, 0.4901], ["Ga", 0.3333, 0.6667, 0.4901], ["Ga", 0.3333, 0.1667, 0.4901], ["Ga", 0.5, 0.5, 0.4901], ["Ga", 0.6667, 0.8333, 0.4901], ["Ga", 0.5, 0.0, 0.4901], ["Ga", 0.6667, 0.3333, 0.4901], ["Ga", 0.8333, 0.6667, 0.4901], ["Ga", 0.8333, 0.1667, 0.4901], ["N", 0.1667, 0.6667, 0.4764], ["N", 0.3333, 1.0, 0.4764], ["N", 0.1667, 0.1667, 0.4764], ["N", 0.3333, 0.5, 0.4764], ["N", 0.5, 0.8333, 0.4764], ["N", 0.5, 0.3333, 0.4764], ["N", 0.6667, 0.6667, 0.4764], ["N", 0.8333, 1.0, 0.4764], ["N", 0.6667, 0.1667, 0.4764], ["N", 0.8333, 0.5, 0.4764], ["N", 0.0, 0.8333, 0.4764], ["N", 1.0, 0.3333, 0.4764], ["Ga", 0.1667, 0.6667, 0.4344], ["Ga", 0.3333, 1.0, 0.4344], ["Ga", 0.1667, 0.1667, 0.4344], ["Ga", 0.3333, 0.5, 0.4344], ["Ga", 0.5, 0.8333, 0.4344], ["Ga", 0.5, 0.3333, 0.4344], ["Ga", 0.6667, 0.6667, 0.4344], ["Ga", 0.8333, 1.0, 0.4344], ["Ga", 0.6667, 0.1667, 0.4344], ["Ga", 0.8333, 0.5, 0.4344], ["Ga", 0.0, 0.8333, 0.4344], ["Ga", 1.0, 0.3333, 0.4344], ["N", 0.0, 0.5, 0.4207], ["N", 0.1667, 0.8333, 0.4207], ["N", 0.0, 0.0, 0.4207], ["N", 0.1667, 0.3333, 0.4207], ["N", 0.3333, 0.6667, 0.4207], ["N", 0.3333, 0.1667, 0.4207], ["N", 0.5, 0.5, 0.4207], ["N", 0.6667, 0.8333, 0.4207], ["N", 0.5, 0.0, 0.4207], ["N", 0.6667, 0.3333, 0.4207], ["N", 0.8333, 0.6667, 0.4207], ["N", 0.8333, 0.1667, 0.4207], ["Ga", 0.0, 0.5, 0.3788], ["Ga", 0.1667, 0.8333, 0.3788], ["Ga", 0.0, 0.0, 0.3788], ["Ga", 0.1667, 0.3333, 0.3788], ["Ga", 0.3333, 0.6667, 0.3788], ["Ga", 0.3333, 0.1667, 0.3788], ["Ga", 0.5, 0.5, 0.3788], ["Ga", 0.6667, 0.8333, 0.3788], ["Ga", 0.5, 0.0, 0.3788], ["Ga", 0.6667, 0.3333, 0.3788], ["Ga", 0.8333, 0.6667, 0.3788], ["Ga", 0.8333, 0.1667, 0.3788], ["N", 0.1667, 0.6667, 0.365], ["N", 0.3333, 1.0, 0.365], ["N", 0.1667, 0.1667, 0.365], ["N", 0.3333, 0.5, 0.365], ["N", 0.5, 0.8333, 0.365], ["N", 0.5, 0.3333, 0.365], ["N", 0.6667, 0.6667, 0.365], ["N", 0.8333, 1.0, 0.365], ["N", 0.6667, 0.1667, 0.365], ["N", 0.8333, 0.5, 0.365], ["N", 0.0, 0.8333, 0.365], ["N", 1.0, 0.3333, 0.365], ["H", 0.3333, 1.0, 0.3432], ["H", 0.1667, 0.1667, 0.3432], ["H", 0.3333, 0.5, 0.3432], ["H", 0.5, 0.8333, 0.3432], ["H", 0.6667, 0.6667, 0.3432], ["H", 0.6667, 0.1667, 0.3432], ["H", 0.8333, 0.5, 0.3432], ["H", 0.0, 0.8333, 0.3432], ["H", 1.0, 0.3333, 0.3432], ["Ga", 0.9906, 0.4863, 0.001], ["Ga", 0.1861, 0.8327, 0.9995], ["Ga", 0.0019, 0.9979, 0.9994], ["Ga", 0.1647, 0.3341, 0.9983], ["Ga", 0.3307, 0.6797, 0.0011], ["Ga", 0.3293, 0.1606, 0.0012], ["Ga", 0.5044, 0.5107, 0.9989], ["Ga", 0.6682, 0.8351, 0.0011], ["Ga", 0.4793, 0.979, 0.9996], ["Ga", 0.6529, 0.3287, 0.9971], ["Ga", 0.8391, 0.6619, 0.997], ["Ga", 0.833, 0.1643, 0.0058], ["N", 0.1522, 0.6531, 0.015], ["N", 0.3326, 0.0008, 0.0171], ["N", 0.1637, 0.1672, 0.0127], ["N", 0.3346, 0.507, 0.0111], ["N", 0.5064, 0.8315, 0.0161], ["N", 0.4944, 0.338, 0.0129], ["N", 0.6769, 0.6704, 0.0125], ["N", 0.8348, 0.9934, 0.0154], ["N", 0.655, 0.1596, 0.0104], ["N", 0.824, 0.4912, 0.0122], ["N", 0.0078, 0.8294, 0.0099], ["N", 0.0023, 0.3325, 0.0162], ["Ga", 0.1646, 0.665, 0.0561], ["Ga", 0.3332, 0.9999, 0.0572], ["Ga", 0.166, 0.1669, 0.0551], ["Ga", 0.3336, 0.501, 0.0546], ["Ga", 0.5012, 0.8336, 0.0568], ["Ga", 0.4994, 0.3341, 0.0551], ["Ga", 0.6685, 0.6674, 0.0552], ["Ga", 0.8335, 0.9978, 0.0566], ["Ga", 0.663, 0.1657, 0.0548], ["Ga", 0.8319, 0.4989, 0.0549], ["Ga", 0.0015, 0.8324, 0.0543], ["Ga", 0.002, 0.3349, 0.0569], ["N", 0.0, 0.5, 0.0694], ["N", 0.1667, 0.8333, 0.0694], ["N", 0.0, 0.0, 0.0694], ["N", 0.1667, 0.3333, 0.0694], ["N", 0.3333, 0.6667, 0.0694], ["N", 0.3333, 0.1667, 0.0694], ["N", 0.5, 0.5, 0.0694], ["N", 0.6667, 0.8333, 0.0694], ["N", 0.5, 0.0, 0.0694], ["N", 0.6667, 0.3333, 0.0694], ["N", 0.8333, 0.6667, 0.0694], ["N", 0.8333, 0.1667, 0.0694], ["Ga", 0.0, 0.5, 0.1113], ["Ga", 0.1667, 0.8333, 0.1113], ["Ga", 0.0, 0.0, 0.1113], ["Ga", 0.1667, 0.3333, 0.1113], ["Ga", 0.3333, 0.6667, 0.1113], ["Ga", 0.3333, 0.1667, 0.1113], ["Ga", 0.5, 0.5, 0.1113], ["Ga", 0.6667, 0.8333, 0.1113], ["Ga", 0.5, 0.0, 0.1113], ["Ga", 0.6667, 0.3333, 0.1113], ["Ga", 0.8333, 0.6667, 0.1113], ["Ga", 0.8333, 0.1667, 0.1113], ["N", 0.1667, 0.6667, 0.1251], ["N", 0.3333, 1.0, 0.1251], ["N", 0.1667, 0.1667, 0.1251], ["N", 0.3333, 0.5, 0.1251], ["N", 0.5, 0.8333, 0.1251], ["N", 0.5, 0.3333, 0.1251], ["N", 0.6667, 0.6667, 0.1251], ["N", 0.8333, 1.0, 0.1251], ["N", 0.6667, 0.1667, 0.1251], ["N", 0.8333, 0.5, 0.1251], ["N", 0.0, 0.8333, 0.1251], ["N", 1.0, 0.3333, 0.1251], ["Ga", 0.1667, 0.6667, 0.167], ["Ga", 0.3333, 1.0, 0.167], ["Ga", 0.1667, 0.1667, 0.167], ["Ga", 0.3333, 0.5, 0.167], ["Ga", 0.5, 0.8333, 0.167], ["Ga", 0.5, 0.3333, 0.167], ["Ga", 0.6667, 0.6667, 0.167], ["Ga", 0.8333, 1.0, 0.167], ["Ga", 0.6667, 0.1667, 0.167], ["Ga", 0.8333, 0.5, 0.167], ["Ga", 0.0, 0.8333, 0.167], ["Ga", 1.0, 0.3333, 0.167], ["N", 0.0, 0.5, 0.1807], ["N", 0.1667, 0.8333, 0.1807], ["N", 0.0, 0.0, 0.1807], ["N", 0.1667, 0.3333, 0.1807], ["N", 0.3333, 0.6667, 0.1807], ["N", 0.3333, 0.1667, 0.1807], ["N", 0.5, 0.5, 0.1807], ["N", 0.6667, 0.8333, 0.1807], ["N", 0.5, 0.0, 0.1807], ["N", 0.6667, 0.3333, 0.1807], ["N", 0.8333, 0.6667, 0.1807], ["N", 0.8333, 0.1667, 0.1807], ["Ga", 0.0, 0.5, 0.2227], ["Ga", 0.1667, 0.8333, 0.2227], ["Ga", 0.0, 0.0, 0.2227], ["Ga", 0.1667, 0.3333, 0.2227], ["Ga", 0.3333, 0.6667, 0.2227], ["Ga", 0.3333, 0.1667, 0.2227], ["Ga", 0.5, 0.5, 0.2227], ["Ga", 0.6667, 0.8333, 0.2227], ["Ga", 0.5, 0.0, 0.2227], ["Ga", 0.6667, 0.3333, 0.2227], ["Ga", 0.8333, 0.6667, 0.2227], ["Ga", 0.8333, 0.1667, 0.2227], ["N", 0.1667, 0.6667, 0.2364], ["N", 0.3333, 1.0, 0.2364], ["N", 0.1667, 0.1667, 0.2364], ["N", 0.3333, 0.5, 0.2364], ["N", 0.5, 0.8333, 0.2364], ["N", 0.5, 0.3333, 0.2364], ["N", 0.6667, 0.6667, 0.2364], ["N", 0.8333, 1.0, 0.2364], ["N", 0.6667, 0.1667, 0.2364], ["N", 0.8333, 0.5, 0.2364], ["N", 0.0, 0.8333, 0.2364], ["N", 1.0, 0.3333, 0.2364], ["H", 0.3333, 1.0, 0.2583], ["H", 0.1667, 0.1667, 0.2583], ["H", 0.3333, 0.5, 0.2583], ["H", 0.5, 0.8333, 0.2583], ["H", 0.6667, 0.6667, 0.2583], ["H", 0.6667, 0.1667, 0.2583], ["H", 0.8333, 0.5, 0.2583], ["H", 0.0, 0.8333, 0.2583], ["H", 1.0, 0.3333, 0.2583], ["B", 0.0204, 0.5247, 0.6681], ["O", 0.1501, 0.0837, 0.6829], ["B", 0.9707, 0.0724, 0.8554], ["Al", 0.1886, 0.4991, 0.8079], ["O", 0.5008, 0.5164, 0.763], ["B", 0.6366, 0.64, 0.8889], ["O", 0.3362, 0.8843, 0.9128], ["O", 0.4131, 0.938, 0.6345], ["N", 0.8134, 0.6705, 0.6394], ["O", 0.0357, 0.5182, 0.743], ["Al", 0.256, 0.4298, 0.9263], ["O", 0.6111, 0.518, 0.9042], ["Al", 0.4392, 0.6945, 0.7042], ["Al", 0.8138, 0.0508, 0.8921], ["Al", 0.7508, 0.8003, 0.6949], ["O", 0.8353, 0.9563, 0.8576], ["Al", 0.1736, 0.4824, 0.7417], ["N", 0.5959, 0.7326, 0.9], ["B", 0.8496, 0.7505, 0.7843], ["O", 0.8315, 0.6148, 0.9544], ["B", 0.8662, 0.4465, 0.8779], ["O", 0.7768, 0.9866, 0.6848], ["O", 0.4287, 0.9643, 0.861], ["O", 0.0465, 0.9801, 0.6388], ["O", 0.5586, 0.5786, 0.9591], ["O", 0.2807, 0.4123, 0.8874], ["O", 0.7723, 0.4283, 0.8564], ["O", 0.8572, 0.4717, 0.9057], ["O", 0.4119, 0.1288, 0.8143], ["O", 0.0776, 0.3173, 0.7227], ["O", 0.3562, 0.6303, 0.9362], ["O", 0.7748, 0.7207, 0.8115], ["O", 0.2678, 0.9693, 0.7631], ["O", 0.1123, 0.9335, 0.7242], ["Al", 0.3405, 0.9608, 0.8304], ["Al", 0.9857, 0.8098, 0.6561], ["N", 0.5442, 0.1107, 0.6737], ["O", 0.9793, 0.4372, 0.8643], ["N", 0.0019, 0.0777, 0.7226], ["O", 0.6581, 0.8649, 0.9594], ["B", 0.5145, 0.5022, 0.6892], ["O", 0.3263, 0.11, 0.9646], ["O", 0.3554, 0.6409, 0.8154], ["O", 0.0668, 0.764, 0.8757], ["O", 0.0852, 0.398, 0.9128], ["O", 0.4919, 0.2564, 0.7623], ["Al", 0.4804, 0.0358, 0.8946], ["O", 0.3009, 0.9413, 0.6747], ["O", 0.1614, 0.8521, 0.8298], ["B", 0.4241, 0.019, 0.6585], ["Al", 0.725, 0.7985, 0.8386], ["Al", 0.4942, 0.8225, 0.803], ["O", 0.9888, 0.4703, 0.641], ["Al", 0.878, 0.142, 0.7117], ["O", 0.8755, 0.9527, 0.915], ["B", 0.6679, 0.6265, 0.6488], ["O", 0.973, 0.1769, 0.8728], ["Al", 0.8869, 0.4361, 0.7187], ["Al", 0.4454, 0.9918, 0.7036], ["O", 0.4945, 0.3848, 0.7008], ["Al", 0.2604, 0.5053, 0.6592], ["O", 0.3481, 0.6222, 0.7356], ["Al", 0.9162, 0.0291, 0.7613], ["Al", 0.434, 0.072, 0.779], ["O", 0.8904, 0.1649, 0.97], ["N", 0.661, 0.6063, 0.6798], ["O", 0.5459, 0.562, 0.6348], ["Al", 0.337, 0.3765, 0.7701], ["B", 0.0546, 0.9918, 0.7054], ["Al", 0.2908, 0.751, 0.9392], ["Al", 0.7768, 0.5187, 0.6648], ["B", 0.9823, 0.9503, 0.9309], ["O", 0.4784, 0.1782, 0.9083], ["O", 0.3606, 0.0815, 0.7196], ["O", 0.3218, 0.662, 0.6385], ["O", 0.8423, 0.1562, 0.9223], ["Al", 0.9288, 0.4767, 0.8294], ["O", 0.075, 0.0847, 0.8399], ["Al", 0.5261, 0.6745, 0.7533], ["Al", 0.1303, 0.2184, 0.8144], ["O", 0.6993, 0.8726, 0.6408], ["O", 0.9569, 0.9711, 0.9597], ["O", 0.4121, 0.9169, 0.8005], ["Al", 0.4198, 0.3737, 0.8905], ["B", 0.7516, 0.9931, 0.6558], ["O", 0.7062, 0.3578, 0.6447], ["O", 0.1152, 0.7703, 0.6409], ["Al", 0.8207, 0.0173, 0.9476], ["O", 0.9312, 0.8576, 0.6893], ["O", 0.9552, 0.4403, 0.9611], ["B", 0.1251, 0.2211, 0.7284], ["N", 0.2582, 0.2623, 0.739], ["Al", 0.9413, 0.5552, 0.937], ["O", 0.7851, 0.1246, 0.6436], ["Al", 0.6554, 0.5112, 0.9413], ["B", 0.4152, 0.6884, 0.8419], ["Al", 0.6678, 0.3403, 0.7776], ["O", 0.086, 0.9346, 0.9214], ["O", 0.3544, 0.6761, 0.8672], ["N", 0.9209, 0.5399, 0.6858], ["O", 0.4523, 0.3337, 0.8581], ["B", 0.0592, 0.7597, 0.8466], ["O", 0.4064, 0.5399, 0.684], ["B", 0.2391, 0.9929, 0.7368], ["Al", 0.4498, 0.2985, 0.8229], ["O", 0.2137, 0.4397, 0.7753], ["Al", 0.4132, 0.2577, 0.7282], ["O", 0.6267, 0.1378, 0.7732], ["O", 0.1342, 0.3662, 0.8339], ["O", 0.6258, 0.9944, 0.8928], ["O", 0.7902, 0.0876, 0.7463], ["Al", 0.4335, 0.2268, 0.9399], ["N", 0.5626, 0.8033, 0.8387], ["O", 0.7787, 0.4235, 0.747], ["O", 0.1109, 0.694, 0.9317], ["O", 0.6086, 0.7492, 0.7186], ["O", 0.6031, 0.347, 0.9573], ["O", 0.3714, 0.3408, 0.9278], ["O", 0.1558, 0.35, 0.959], ["Al", 0.7214, 0.2249, 0.6658], ["O", 0.0706, 0.5545, 0.8033], ["O", 0.8288, 0.2656, 0.6982], ["O", 0.4058, 0.8123, 0.6886], ["O", 0.8261, 0.3963, 0.7984], ["N", 0.3334, 0.8255, 0.9747], ["Al", 0.1037, 0.3699, 0.8743], ["O", 0.3092, 0.3002, 0.8044], ["O", 0.1552, 0.5648, 0.6788], ["O", 0.9031, 0.6704, 0.7765], ["Al", 0.2784, 0.7777, 0.6594], ["O", 0.8537, 0.8544, 0.768], ["O", 0.1883, 0.3526, 0.6408], ["Al", 0.9425, 0.5365, 0.7738], ["Al", 0.5227, 0.8257, 0.8771], ["O", 0.937, 0.645, 0.8348], ["Al", 0.1526, 0.8358, 0.9068], ["O", 0.5553, 0.9993, 0.7313], ["O", 0.5822, 0.816, 0.7746], ["Al", 0.5458, 0.7086, 0.9381], ["B", 0.1716, 0.0814, 0.6548], ["O", 0.2947, 0.1516, 0.6407], ["O", 0.6184, 0.4227, 0.8095], ["Al", 0.9788, 0.304, 0.9432], ["Al", 0.7416, 0.5552, 0.8346], ["O", 0.6925, 0.6505, 0.8612], ["B", 0.6545, 0.0724, 0.7509], ["O", 0.0127, 0.1477, 0.7869]]}, "structure_after_r2scan": {"lattice_angstrom": [[9.567, 5.524, 0.0], [-9.567, 5.524, 0.0], [0.0, 0.0, 46.65]], "sites_fractional": [["Ga", 0.0041, 0.5023, 0.6025], ["Ga", 0.1662, 0.8311, 0.6022], ["Ga", 0.0096, 0.0031, 0.5999], ["Ga", 0.1713, 0.3392, 0.603], ["Ga", 0.3387, 0.6703, 0.5997], ["Ga", 0.3303, 0.1687, 0.6022], ["Ga", 0.5067, 0.5095, 0.5985], ["Ga", 0.6722, 0.8396, 0.6014], ["Ga", 0.4944, 0.9981, 0.5992], ["Ga", 0.6728, 0.3402, 0.6041], ["Ga", 0.8347, 0.6698, 0.5993], ["Ga", 0.8339, 0.1666, 0.6022], ["N", 0.1689, 0.6676, 0.5874], ["N", 0.328, 0.0019, 0.5869], ["N", 0.1686, 0.1736, 0.5872], ["N", 0.3367, 0.5031, 0.5867], ["N", 0.5062, 0.8373, 0.5869], ["N", 0.5038, 0.3357, 0.5896], ["N", 0.6735, 0.6774, 0.5853], ["N", 0.8411, 0.0054, 0.5883], ["N", 0.6666, 0.1694, 0.5897], ["N", 0.8363, 0.5015, 0.5879], ["N", 0.0036, 0.8345, 0.5867], ["N", 0.9994, 0.3328, 0.5888], ["Ga", 0.1664, 0.6668, 0.5459], ["Ga", 0.3312, 0.9999, 0.5457], ["Ga", 0.1672, 0.1683, 0.5459], ["Ga", 0.333, 0.4998, 0.5455], ["Ga", 0.501, 0.8332, 0.5454], ["Ga", 0.5006, 0.3328, 0.5466], ["Ga", 0.6679, 0.6688, 0.5447], ["Ga", 0.8345, 0.0007, 0.546], ["Ga", 0.667, 0.1678, 0.5465], ["Ga", 0.8339, 0.4998, 0.5461], ["Ga", 0.0009, 0.8334, 0.5454], ["Ga", 0.0003, 0.3333, 0.5466], ["N", 0.0, 0.5, 0.5321], ["N", 0.1667, 0.8333, 0.5321], ["N", 0.0, 0.0, 0.5321], ["N", 0.1667, 0.3333, 0.5321], ["N", 0.3333, 0.6667, 0.5321], ["N", 0.3333, 0.1667, 0.5321], ["N", 0.5, 0.5, 0.5321], ["N", 0.6667, 0.8333, 0.5321], ["N", 0.5, 0.0, 0.5321], ["N", 0.6667, 0.3333, 0.5321], ["N", 0.8333, 0.6667, 0.5321], ["N", 0.8333, 0.1667, 0.5321], ["Ga", 0.0, 0.5, 0.4901], ["Ga", 0.1667, 0.8333, 0.4901], ["Ga", 0.0, 0.0, 0.4901], ["Ga", 0.1667, 0.3333, 0.4901], ["Ga", 0.3333, 0.6667, 0.4901], ["Ga", 0.3333, 0.1667, 0.4901], ["Ga", 0.5, 0.5, 0.4901], ["Ga", 0.6667, 0.8333, 0.4901], ["Ga", 0.5, 0.0, 0.4901], ["Ga", 0.6667, 0.3333, 0.4901], ["Ga", 0.8333, 0.6667, 0.4901], ["Ga", 0.8333, 0.1667, 0.4901], ["N", 0.1667, 0.6667, 0.4764], ["N", 0.3333, 1.0, 0.4764], ["N", 0.1667, 0.1667, 0.4764], ["N", 0.3333, 0.5, 0.4764], ["N", 0.5, 0.8333, 0.4764], ["N", 0.5, 0.3333, 0.4764], ["N", 0.6667, 0.6667, 0.4764], ["N", 0.8333, 1.0, 0.4764], ["N", 0.6667, 0.1667, 0.4764], ["N", 0.8333, 0.5, 0.4764], ["N", 0.0, 0.8333, 0.4764], ["N", 1.0, 0.3333, 0.4764], ["Ga", 0.1667, 0.6667, 0.4344], ["Ga", 0.3333, 1.0, 0.4344], ["Ga", 0.1667, 0.1667, 0.4344], ["Ga", 0.3333, 0.5, 0.4344], ["Ga", 0.5, 0.8333, 0.4344], ["Ga", 0.5, 0.3333, 0.4344], ["Ga", 0.6667, 0.6667, 0.4344], ["Ga", 0.8333, 1.0, 0.4344], ["Ga", 0.6667, 0.1667, 0.4344], ["Ga", 0.8333, 0.5, 0.4344], ["Ga", 0.0, 0.8333, 0.4344], ["Ga", 1.0, 0.3333, 0.4344], ["N", 0.0, 0.5, 0.4207], ["N", 0.1667, 0.8333, 0.4207], ["N", 0.0, 0.0, 0.4207], ["N", 0.1667, 0.3333, 0.4207], ["N", 0.3333, 0.6667, 0.4207], ["N", 0.3333, 0.1667, 0.4207], ["N", 0.5, 0.5, 0.4207], ["N", 0.6667, 0.8333, 0.4207], ["N", 0.5, 0.0, 0.4207], ["N", 0.6667, 0.3333, 0.4207], ["N", 0.8333, 0.6667, 0.4207], ["N", 0.8333, 0.1667, 0.4207], ["Ga", 0.0, 0.5, 0.3788], ["Ga", 0.1667, 0.8333, 0.3788], ["Ga", 0.0, 0.0, 0.3788], ["Ga", 0.1667, 0.3333, 0.3788], ["Ga", 0.3333, 0.6667, 0.3788], ["Ga", 0.3333, 0.1667, 0.3788], ["Ga", 0.5, 0.5, 0.3788], ["Ga", 0.6667, 0.8333, 0.3788], ["Ga", 0.5, 0.0, 0.3788], ["Ga", 0.6667, 0.3333, 0.3788], ["Ga", 0.8333, 0.6667, 0.3788], ["Ga", 0.8333, 0.1667, 0.3788], ["N", 0.1667, 0.6667, 0.365], ["N", 0.3333, 1.0, 0.365], ["N", 0.1667, 0.1667, 0.365], ["N", 0.3333, 0.5, 0.365], ["N", 0.5, 0.8333, 0.365], ["N", 0.5, 0.3333, 0.365], ["N", 0.6667, 0.6667, 0.365], ["N", 0.8333, 1.0, 0.365], ["N", 0.6667, 0.1667, 0.365], ["N", 0.8333, 0.5, 0.365], ["N", 0.0, 0.8333, 0.365], ["N", 1.0, 0.3333, 0.365], ["H", 0.3333, 1.0, 0.3432], ["H", 0.1667, 0.1667, 0.3432], ["H", 0.3333, 0.5, 0.3432], ["H", 0.5, 0.8333, 0.3432], ["H", 0.6667, 0.6667, 0.3432], ["H", 0.6667, 0.1667, 0.3432], ["H", 0.8333, 0.5, 0.3432], ["H", 0.0, 0.8333, 0.3432], ["H", 1.0, 0.3333, 0.3432], ["Ga", 0.989, 0.4855, 0.001], ["Ga", 0.1853, 0.8323, 0.9992], ["Ga", 0.9997, 0.9963, 0.9995], ["Ga", 0.1632, 0.3332, 0.9985], ["Ga", 0.3295, 0.6791, 0.001], ["Ga", 0.3282, 0.1594, 0.0015], ["Ga", 0.5032, 0.5088, 0.9991], ["Ga", 0.6672, 0.8344, 0.0012], ["Ga", 0.4778, 0.9778, 0.9994], ["Ga", 0.6518, 0.3276, 0.9973], ["Ga", 0.8371, 0.6608, 0.9969], ["Ga", 0.8318, 0.1634, 0.0057], ["N", 0.151, 0.6524, 0.015], ["N", 0.3315, 0.9993, 0.0173], ["N", 0.1622, 0.1659, 0.0128], ["N", 0.3337, 0.5063, 0.0112], ["N", 0.5054, 0.8306, 0.0162], ["N", 0.4934, 0.3367, 0.0132], ["N", 0.6756, 0.6695, 0.0126], ["N", 0.8336, 0.9927, 0.0155], ["N", 0.6541, 0.159, 0.0107], ["N", 0.8227, 0.4905, 0.0124], ["N", 0.0065, 0.8283, 0.0101], ["N", 0.001, 0.3319, 0.0162], ["Ga", 0.1644, 0.665, 0.056], ["Ga", 0.3331, 0.9997, 0.0572], ["Ga", 0.1658, 0.1668, 0.055], ["Ga", 0.3334, 0.5011, 0.0545], ["Ga", 0.5011, 0.8336, 0.0567], ["Ga", 0.4992, 0.334, 0.0551], ["Ga", 0.6686, 0.6674, 0.055], ["Ga", 0.8333, 0.9978, 0.0565], ["Ga", 0.6624, 0.1655, 0.0547], ["Ga", 0.8317, 0.4989, 0.0548], ["Ga", 0.0015, 0.8321, 0.0541], ["Ga", 0.0019, 0.3349, 0.0568], ["N", 0.0, 0.5, 0.0694], ["N", 0.1667, 0.8333, 0.0694], ["N", 0.0, 0.0, 0.0694], ["N", 0.1667, 0.3333, 0.0694], ["N", 0.3333, 0.6667, 0.0694], ["N", 0.3333, 0.1667, 0.0694], ["N", 0.5, 0.5, 0.0694], ["N", 0.6667, 0.8333, 0.0694], ["N", 0.5, 0.0, 0.0694], ["N", 0.6667, 0.3333, 0.0694], ["N", 0.8333, 0.6667, 0.0694], ["N", 0.8333, 0.1667, 0.0694], ["Ga", 0.0, 0.5, 0.1113], ["Ga", 0.1667, 0.8333, 0.1113], ["Ga", 0.0, 0.0, 0.1113], ["Ga", 0.1667, 0.3333, 0.1113], ["Ga", 0.3333, 0.6667, 0.1113], ["Ga", 0.3333, 0.1667, 0.1113], ["Ga", 0.5, 0.5, 0.1113], ["Ga", 0.6667, 0.8333, 0.1113], ["Ga", 0.5, 0.0, 0.1113], ["Ga", 0.6667, 0.3333, 0.1113], ["Ga", 0.8333, 0.6667, 0.1113], ["Ga", 0.8333, 0.1667, 0.1113], ["N", 0.1667, 0.6667, 0.1251], ["N", 0.3333, 1.0, 0.1251], ["N", 0.1667, 0.1667, 0.1251], ["N", 0.3333, 0.5, 0.1251], ["N", 0.5, 0.8333, 0.1251], ["N", 0.5, 0.3333, 0.1251], ["N", 0.6667, 0.6667, 0.1251], ["N", 0.8333, 1.0, 0.1251], ["N", 0.6667, 0.1667, 0.1251], ["N", 0.8333, 0.5, 0.1251], ["N", 0.0, 0.8333, 0.1251], ["N", 1.0, 0.3333, 0.1251], ["Ga", 0.1667, 0.6667, 0.167], ["Ga", 0.3333, 1.0, 0.167], ["Ga", 0.1667, 0.1667, 0.167], ["Ga", 0.3333, 0.5, 0.167], ["Ga", 0.5, 0.8333, 0.167], ["Ga", 0.5, 0.3333, 0.167], ["Ga", 0.6667, 0.6667, 0.167], ["Ga", 0.8333, 1.0, 0.167], ["Ga", 0.6667, 0.1667, 0.167], ["Ga", 0.8333, 0.5, 0.167], ["Ga", 0.0, 0.8333, 0.167], ["Ga", 1.0, 0.3333, 0.167], ["N", 0.0, 0.5, 0.1807], ["N", 0.1667, 0.8333, 0.1807], ["N", 0.0, 0.0, 0.1807], ["N", 0.1667, 0.3333, 0.1807], ["N", 0.3333, 0.6667, 0.1807], ["N", 0.3333, 0.1667, 0.1807], ["N", 0.5, 0.5, 0.1807], ["N", 0.6667, 0.8333, 0.1807], ["N", 0.5, 0.0, 0.1807], ["N", 0.6667, 0.3333, 0.1807], ["N", 0.8333, 0.6667, 0.1807], ["N", 0.8333, 0.1667, 0.1807], ["Ga", 0.0, 0.5, 0.2227], ["Ga", 0.1667, 0.8333, 0.2227], ["Ga", 0.0, 0.0, 0.2227], ["Ga", 0.1667, 0.3333, 0.2227], ["Ga", 0.3333, 0.6667, 0.2227], ["Ga", 0.3333, 0.1667, 0.2227], ["Ga", 0.5, 0.5, 0.2227], ["Ga", 0.6667, 0.8333, 0.2227], ["Ga", 0.5, 0.0, 0.2227], ["Ga", 0.6667, 0.3333, 0.2227], ["Ga", 0.8333, 0.6667, 0.2227], ["Ga", 0.8333, 0.1667, 0.2227], ["N", 0.1667, 0.6667, 0.2364], ["N", 0.3333, 1.0, 0.2364], ["N", 0.1667, 0.1667, 0.2364], ["N", 0.3333, 0.5, 0.2364], ["N", 0.5, 0.8333, 0.2364], ["N", 0.5, 0.3333, 0.2364], ["N", 0.6667, 0.6667, 0.2364], ["N", 0.8333, 1.0, 0.2364], ["N", 0.6667, 0.1667, 0.2364], ["N", 0.8333, 0.5, 0.2364], ["N", 0.0, 0.8333, 0.2364], ["N", 1.0, 0.3333, 0.2364], ["H", 0.3333, 1.0, 0.2583], ["H", 0.1667, 0.1667, 0.2583], ["H", 0.3333, 0.5, 0.2583], ["H", 0.5, 0.8333, 0.2583], ["H", 0.6667, 0.6667, 0.2583], ["H", 0.6667, 0.1667, 0.2583], ["H", 0.8333, 0.5, 0.2583], ["H", 0.0, 0.8333, 0.2583], ["H", 1.0, 0.3333, 0.2583], ["B", 0.0254, 0.5342, 0.6678], ["O", 0.1564, 0.089, 0.6833], ["B", 0.9736, 0.0779, 0.8558], ["Al", 0.1933, 0.5055, 0.8084], ["O", 0.5081, 0.5253, 0.7647], ["B", 0.6397, 0.6346, 0.8895], ["O", 0.3358, 0.8825, 0.9131], ["O", 0.4221, 0.9447, 0.6351], ["N", 0.8173, 0.6767, 0.6397], ["O", 0.0455, 0.5279, 0.7431], ["Al", 0.2536, 0.4267, 0.9265], ["O", 0.6111, 0.5104, 0.9043], ["Al", 0.4483, 0.703, 0.7055], ["Al", 0.8138, 0.0544, 0.8919], ["Al", 0.7587, 0.8088, 0.6958], ["O", 0.8391, 0.9594, 0.8581], ["Al", 0.1823, 0.4909, 0.7422], ["N", 0.6013, 0.7262, 0.9017], ["B", 0.8572, 0.7571, 0.785], ["O", 0.8294, 0.6114, 0.9549], ["B", 0.8686, 0.4481, 0.878], ["O", 0.7854, 0.994, 0.6852], ["O", 0.4242, 0.974, 0.8606], ["O", 0.0502, 0.9862, 0.6391], ["O", 0.5574, 0.5735, 0.9598], ["O", 0.2799, 0.4106, 0.888], ["O", 0.7757, 0.4313, 0.8566], ["O", 0.8574, 0.4696, 0.906], ["O", 0.4152, 0.1344, 0.8134], ["O", 0.0875, 0.3259, 0.7229], ["O", 0.3555, 0.6282, 0.9372], ["O", 0.7811, 0.7254, 0.8121], ["O", 0.2806, 0.9752, 0.7625], ["O", 0.1217, 0.9402, 0.7245], ["Al", 0.3414, 0.967, 0.8296], ["Al", 0.9901, 0.8167, 0.6566], ["N", 0.555, 0.1155, 0.6742], ["O", 0.9846, 0.4436, 0.8647], ["N", 0.0113, 0.0852, 0.7233], ["O", 0.6557, 0.8632, 0.9599], ["B", 0.5197, 0.5094, 0.6896], ["O", 0.3255, 0.1067, 0.9651], ["O", 0.3571, 0.6491, 0.8165], ["O", 0.0711, 0.7742, 0.8758], ["O", 0.0845, 0.3976, 0.9132], ["O", 0.5027, 0.2629, 0.7621], ["Al", 0.4784, 0.0316, 0.8942], ["O", 0.3107, 0.9476, 0.6754], ["O", 0.1623, 0.858, 0.8292], ["B", 0.434, 0.0246, 0.6593], ["Al", 0.7295, 0.8002, 0.8392], ["Al", 0.5001, 0.8281, 0.8043], ["O", 0.9945, 0.4753, 0.6411], ["Al", 0.8908, 0.153, 0.7122], ["O", 0.8786, 0.9581, 0.9152], ["B", 0.672, 0.6345, 0.6493], ["O", 0.9721, 0.1816, 0.8729], ["Al", 0.8966, 0.445, 0.7189], ["Al", 0.4559, 0.9998, 0.7043], ["O", 0.5006, 0.392, 0.701], ["Al", 0.2686, 0.5152, 0.6596], ["O", 0.3576, 0.6311, 0.7369], ["Al", 0.9237, 0.0362, 0.7619], ["Al", 0.4452, 0.0783, 0.7788], ["O", 0.8882, 0.1634, 0.9701], ["N", 0.6663, 0.6144, 0.6804], ["O", 0.5491, 0.5698, 0.6354], ["Al", 0.3437, 0.3853, 0.7708], ["B", 0.0631, 0.9989, 0.7062], ["Al", 0.2897, 0.7497, 0.9392], ["Al", 0.7788, 0.5249, 0.6655], ["B", 0.9802, 0.9488, 0.9315], ["O", 0.4812, 0.1736, 0.9094], ["O", 0.3702, 0.091, 0.7193], ["O", 0.3307, 0.6706, 0.6388], ["O", 0.8389, 0.1568, 0.9225], ["Al", 0.9356, 0.4832, 0.8296], ["O", 0.0815, 0.0929, 0.8411], ["Al", 0.5363, 0.6837, 0.7548], ["Al", 0.1358, 0.2243, 0.815], ["O", 0.704, 0.8792, 0.6412], ["O", 0.9495, 0.9649, 0.9604], ["O", 0.42, 0.9237, 0.8009], ["Al", 0.4181, 0.3711, 0.8908], ["B", 0.7592, 0.0004, 0.6562], ["O", 0.7113, 0.3642, 0.645], ["O", 0.1206, 0.7784, 0.6417], ["Al", 0.818, 0.0165, 0.9474], ["O", 0.9377, 0.8627, 0.6901], ["O", 0.9544, 0.4396, 0.9613], ["B", 0.1353, 0.2294, 0.7289], ["N", 0.2676, 0.271, 0.7398], ["Al", 0.9411, 0.5546, 0.937], ["O", 0.795, 0.1325, 0.6439], ["Al", 0.6535, 0.5059, 0.9414], ["B", 0.4177, 0.6923, 0.8431], ["Al", 0.6759, 0.3471, 0.7778], ["O", 0.0856, 0.934, 0.9229], ["O", 0.3588, 0.6781, 0.8688], ["N", 0.925, 0.5454, 0.6858], ["O", 0.4493, 0.3291, 0.8586], ["B", 0.0632, 0.7668, 0.8467], ["O", 0.4117, 0.5479, 0.685], ["B", 0.2501, 0.0003, 0.7365], ["Al", 0.454, 0.3022, 0.8231], ["O", 0.2189, 0.446, 0.7759], ["Al", 0.4219, 0.2658, 0.7287], ["O", 0.6388, 0.1461, 0.7743], ["O", 0.1391, 0.3723, 0.8345], ["O", 0.6231, 0.988, 0.8934], ["O", 0.7994, 0.0949, 0.7466], ["Al", 0.4321, 0.2218, 0.9401], ["N", 0.5664, 0.8034, 0.8402], ["O", 0.7885, 0.4309, 0.7473], ["O", 0.1098, 0.6942, 0.9321], ["O", 0.6178, 0.7572, 0.7198], ["O", 0.6014, 0.3431, 0.9581], ["O", 0.3702, 0.3364, 0.9282], ["O", 0.1537, 0.347, 0.9593], ["Al", 0.7312, 0.2332, 0.6664], ["O", 0.0767, 0.5621, 0.8037], ["O", 0.8394, 0.2743, 0.6986], ["O", 0.4144, 0.8192, 0.6897], ["O", 0.8328, 0.404, 0.7988], ["N", 0.3324, 0.8243, 0.9749], ["Al", 0.1051, 0.3732, 0.8745], ["O", 0.3146, 0.3076, 0.805], ["O", 0.1633, 0.5811, 0.6782], ["O", 0.9102, 0.6769, 0.777], ["Al", 0.2834, 0.7816, 0.6608], ["O", 0.8621, 0.8625, 0.7691], ["O", 0.1939, 0.3619, 0.6413], ["Al", 0.9499, 0.5433, 0.7739], ["Al", 0.5308, 0.8162, 0.8792], ["O", 0.9409, 0.6492, 0.8357], ["Al", 0.1536, 0.838, 0.9072], ["O", 0.5621, 0.006, 0.7327], ["O", 0.5918, 0.824, 0.7764], ["Al", 0.5445, 0.7038, 0.9391], ["B", 0.1765, 0.0871, 0.6551], ["O", 0.2989, 0.1577, 0.6409], ["O", 0.6226, 0.4263, 0.8101], ["Al", 0.9767, 0.303, 0.9432], ["Al", 0.7464, 0.558, 0.8347], ["O", 0.6956, 0.6503, 0.8617], ["B", 0.6647, 0.0803, 0.7517], ["O", 0.0178, 0.1541, 0.7877]]}, "definitions": "The barrier for holes is the channel's valence edge less the insulator's, and that for electrons is the insulator's conduction edge less the channel's. By our own rule, the glass's valence edge passes over one filled level for every 20 anions, which in oxides usually puts it 0.2 to 0.7 eV under the highest, and with nitrogen can put it further. Its conduction edge passes over up to as many empty levels that are spread over fewer than ten atoms.", "run_times": ["r²SCAN and HSE06 on the channel's crystal (4 atoms): 11 s on 16 vCPUs (Intel Xeon).", "melt, quench and vibrations of the glass with PET-MAD, 6 runs (129 atoms): 2,394 to 2,671 s each on 4 vCPUs (AMD EPYC).", "r²SCAN relaxation of the glass in the DFT code, 6 runs (129 atoms): 239 to 489 s each on 16 vCPUs (Intel Xeon).", "levels of the glass in the DFT code, once with HSE06 and twice with dielectric-dependent PBE0, 6 runs (129 atoms): 213 to 372 s each on 16 vCPUs (Intel Xeon).", "melt and quench of the insulator on the channel with PET-MAD, 10 runs (315 atoms): 773 to 2,703 s each on 16 vCPUs (AMD EPYC, Intel Xeon).", "r²SCAN relaxation of the stack in the DFT code, 10 runs (405 atoms): 386 to 675 s each on 16 vCPUs (AMD EPYC, Intel Xeon)."]}